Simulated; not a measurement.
{"material": "amorphous SiO₂/largely crystalline HfO₂ with an oxide layer of 75% Lu and 25% P", "family": "dipole layers between amorphous silica and largely crystalline hafnia", "design": {"dopant": "Lu", "codopant": "P", "share": 25}, "added_cations_1e14_per_cm2": {"Lu": 5.44, "P": 1.81}, "method": "Learned potentials made this structure. NEP89 quenched the two films, and PET-MAD relaxed them, and then, with every mass set to 25 u, melted the middle of the stack at 5000 K, held it at 3200 K for 4.5 ps, cooled it to 1400 K in 9 ps and then to 100 K, and relaxed it. r²SCAN at 500 eV (PAW, Γ point, dipole correction) then relaxed it for up to 12 steps, towards 0.12 eV/Å. Atoms tagged 0 stayed where the potentials put them, and those tagged 2 moved as one body. The undoped stacks' and crystalline oxides' values were calculated beforehand in the DFT code, with the same PAW files. A threshold shift is the vacuum step of a blank, which is the same stack with a layer of HfO₂, less this stack's. In trials with P alone, no chain of bonds joined the silica to the hafnia in 3 of 16 cells. The shift of such a cell is that of two separate faces with the oxide between them, and not of a bonded gate stack.", "check_against_measurements": "This method missed its check: for six elements, differences between mean shifts were 0.32 V off, where 0.25 was allowed and predicting no change gives 0.44. That supports a large change's direction, and not its size. The other quantities are unchecked. No measured shift was compared for Lu. No measured shift was compared for P.", "limits": "There is no silicon channel, gate metal or fixed charge, and the layer was put at the interface by hand. The potentials have no explicit long-range electrostatics. PET-MAD's energies favour large dipoles more than r²SCAN's do, so it probably exaggerates differences between layers. The slab's free faces can set its gap. The melt's height is fixed by an assumed volume for each oxide, which the added thickness mostly repeats.", "note": "This is one small glass. Its step scatters from glass to glass by 0.6 to 1.2 V, depending on the layer, so only the mean of many is a prediction. A state's shares are as the DFT code divides it among the atoms, and another division would give other shares.", "zero_of_the_shifts": "The blank only adds HfO₂ to HfO₂, which should shift nothing, yet its vacuum step lies 0.26 ± 0.05 V from that of the stack with no layer, for an unknown cause. So the zero of these shifts is unsure by about that much, and those from the blank were mostly more negative than the measured ones.", "threshold_shift_of_all_cells_V": {"mean": -0.301, "standard_error": 0.088, "cells": 125, "mean_from_the_stack_with_no_layer": -0.046}, "r2SCAN": {"vacuum_step_hafnia_less_silica_eV": -1.834, "slab_gap_eV": 3.756, "highest_filled_state_shares": {"O": 0.93, "Si": 0.01, "Hf": 0.02, "Lu": 0.04, "P": 0.0}, "lowest_empty_state_shares": {"O": 0.39, "Si": 0.0, "Hf": 0.61, "Lu": 0.0, "P": 0.0}, "threshold_shift_V": 0.465, "largest_force_left_eV_per_angstrom": 0.066, "dopants": {"Lu": {"effective_coordination_number": 5.24, "oxygen_bond_angstrom": 2.201, "share_of_its_oxygens_on_Si": 0.54, "share_of_its_oxygens_on_Hf": 0.38}, "P": {"effective_coordination_number": 3.94, "oxygen_bond_angstrom": 1.54, "share_of_its_oxygens_on_Si": 0.25, "share_of_its_oxygens_on_Hf": 0.38}}, "Si_O_Si_bridges": 39, "oxygens_on_one_Si": 18, "O_O_bonds": 0}, "structure_from_the_learned_potentials": {"cell_angstrom": [10.5, 10.5, 29.0], "elements": "O O Si O O O O Si Si O O Si O O O Si O O Si Si Si O O Si O O O Si O O Si Si O O O O O Si Si O O O Si Si O O Si O O Si O O O O O O O O O Si O Si Si O O O O Si Si O O Si Hf O O O Hf Hf O O O Hf O Hf O Hf Hf O O Hf Hf O O O O Hf O O O O Hf Hf O Hf Hf O O O O O O O O O Hf Hf Hf Hf O O O O O Hf O O Hf O O O O Hf O O O Hf Hf O O O Hf O O O O O Lu Lu O Lu O O Lu P O O O Lu O O P Lu O O O O", "tags": "1000101110101100011011011111001100111011010100010001010111100101000010001122121211112122222221222112121221121122111212221221111111121222112212211111111111111111111111", "positions_angstrom": [[9.934, 2.514, 10.369], [0.514, 7.755, 7.871], [7.578, 5.099, 5.909], [5.448, 2.96, 7.263], [9.986, 0.012, 11.148], [6.96, 9.418, 5.692], [7.716, 8.433, 14.612], [9.694, 3.069, 11.875], [2.975, 0.326, 9.351], [1.35, 4.02, 5.325], [0.793, 0.331, 15.334], [0.034, 3.964, 6.309], [1.544, 0.938, 9.932], [6.807, 9.678, 10.48], [3.249, 5.728, 5.555], [6.077, 6.374, 8.163], [7.47, 6.648, 5.335], [9.816, 6.114, 9.573], [10.38, 1.03, 9.89], [3.808, 7.034, 6.319], [5.214, 3.148, 10.936], [6.348, 4.003, 11.748], [5.039, 7.69, 5.49], [6.165, 8.524, 14.131], [0.752, 6.903, 11.61], [6.901, 7.591, 18.504], [5.91, 1.739, 10.402], [3.283, 4.214, 13.018], [6.71, 7.757, 7.596], [0.316, 5.029, 7.501], [5.993, 0.288, 9.63], [10.498, 0.338, 12.706], [4.504, 6.445, 7.693], [2.979, 3.756, 7.396], [3.255, 0.342, 14.681], [4.398, 10.132, 9.944], [9.844, 4.662, 11.859], [4.164, 3.02, 8.22], [9.826, 6.226, 11.208], [5.95, 2.378, 13.82], [4.05, 3.232, 5.072], [1.912, 6.061, 9.411], [5.555, 2.891, 5.657], [6.615, 9.02, 19.195], [9.461, 0.794, 8.503], [3.743, 1.508, 8.629], [9.966, 0.881, 6.974], [8.701, 7.187, 11.751], [0.534, 10.145, 6.661], [2.902, 4.169, 5.805], [2.411, 9.718, 8.4], [6.075, 6.427, 9.741], [6.595, 4.036, 5.145], [2.465, 3.306, 14.108], [0.008, 2.388, 6.697], [8.312, 2.617, 12.576], [6.129, 7.72, 12.71], [3.305, 7.504, 11.175], [1.447, 10.148, 13.078], [0.559, 6.25, 8.512], [9.084, 4.483, 5.743], [6.98, 3.375, 13.116], [1.488, 8.949, 7.315], [4.577, 3.797, 9.585], [8.576, 0.774, 6.163], [6.12, 1.372, 5.482], [6.996, 5.216, 7.444], [7.029, 0.372, 6.418], [2.182, 6.406, 11.018], [2.605, 8.134, 6.429], [6.599, 0.377, 8.042], [6.583, 7.89, 5.972], [1.786, 1.99, 18.6], [2.805, 9.032, 20.292], [6.462, 5.603, 23.92], [1.542, 0.355, 22.114], [4.68, 3.66, 19.804], [2.654, 9.102, 22.396], [8.496, 0.815, 17.968], [9.319, 3.853, 21.915], [0.601, 0.32, 18.256], [1.863, 5.516, 18.318], [9.186, 8.546, 17.553], [9.432, 3.722, 19.878], [4.019, 2.105, 23.884], [1.584, 9.061, 18.696], [0.067, 0.352, 23.501], [4.072, 0.356, 21.92], [9.268, 2.105, 23.875], [2.656, 2.105, 22.404], [7.903, 5.602, 22.392], [9.266, 5.608, 23.871], [6.463, 9.098, 23.92], [3.069, 2.063, 20.273], [1.21, 2.103, 23.928], [5.318, 0.349, 23.505], [4.07, 3.852, 21.92], [0.626, 7.083, 18.655], [1.915, 2.57, 16.715], [6.789, 3.85, 22.113], [4.106, 7.212, 19.853], [5.317, 7.35, 23.498], [0.006, 9.12, 19.991], [5.317, 3.851, 23.506], [7.905, 2.102, 22.398], [8.589, 5.597, 19.79], [5.368, 5.661, 19.683], [1.54, 3.853, 22.114], [5.353, 8.867, 20.222], [5.048, 8.343, 15.236], [9.317, 7.352, 21.909], [6.79, 0.351, 22.11], [3.337, 3.864, 18.387], [4.026, 5.196, 14.103], [6.677, 1.709, 17.658], [0.065, 3.853, 23.503], [5.305, 0.833, 14.84], [2.653, 5.604, 22.398], [1.209, 5.605, 23.922], [9.321, 0.356, 21.913], [3.117, 7.526, 18.121], [4.068, 7.35, 21.914], [6.462, 2.099, 23.924], [4.339, 0.256, 19.809], [5.518, 1.845, 19.58], [0.242, 2.069, 20.01], [9.524, 0.466, 19.639], [8.209, 2.176, 20.247], [4.996, 5.625, 16.688], [2.759, 5.731, 20.257], [6.858, 0.365, 15.977], [0.064, 7.352, 23.495], [7.97, 9.267, 20.104], [1.536, 7.353, 22.103], [4.02, 9.101, 23.87], [7.903, 9.102, 22.39], [6.515, 5.632, 17.859], [9.309, 10.268, 13.6], [6.787, 7.352, 22.103], [1.211, 9.1, 23.92], [9.271, 7.616, 19.25], [9.269, 9.103, 23.866], [4.018, 5.605, 23.876], [9.755, 4.0, 15.194], [2.076, 8.628, 15.094], [0.485, 4.119, 18.639], [0.783, 2.554, 15.018], [3.563, 6.909, 15.498], [8.065, 5.35, 16.532], [8.017, 9.042, 12.266], [6.086, 10.06, 13.477], [2.226, 5.458, 16.404], [3.681, 3.801, 16.09], [1.937, 10.059, 14.62], [4.979, 2.079, 16.483], [2.484, 5.061, 11.898], [7.465, 4.448, 14.275], [5.265, 7.955, 10.834], [3.021, 0.232, 18.358], [0.202, 2.016, 12.784], [8.296, 4.154, 15.594], [8.71, 9.816, 15.925], [7.814, 2.88, 16.258], [5.991, 10.263, 18.393], [6.4, 3.729, 18.421], [4.032, 3.078, 12.053]]}, "structure_after_r2SCAN": {"cell_angstrom": [10.5, 10.5, 29.0], "elements": "O O Si O O O O Si Si O O Si O O O Si O O Si Si Si O O Si O O O Si O O Si Si O O O O O Si Si O O O Si Si O O Si O O Si O O O O O O O O O Si O Si Si O O O O Si Si O O Si Hf O O O Hf Hf O O O Hf O Hf O Hf Hf O O Hf Hf O O O O Hf O O O O Hf Hf O Hf Hf O O O O O O O O O Hf Hf Hf Hf O O O O O Hf O O Hf O O O O Hf O O O Hf Hf O O O Hf O O O O O Lu Lu O Lu O O Lu P O O O Lu O O P Lu O O O O", "tags": "1000101110101100011011011111001100111011010100010001010111100101000010001122121211112122222221222112121221121122111212221221111111121222112212211111111111111111111111", "positions_angstrom": [[9.998, 2.589, 10.251], [0.514, 7.755, 7.871], [7.578, 5.099, 5.909], [5.448, 2.96, 7.263], [9.966, 0.077, 11.087], [6.96, 9.418, 5.692], [7.768, 8.519, 14.578], [9.755, 3.143, 11.749], [2.989, 0.321, 9.351], [1.35, 4.02, 5.325], [0.863, 0.535, 15.089], [0.034, 3.964, 6.309], [1.559, 0.952, 9.92], [6.837, 9.678, 10.432], [3.249, 5.728, 5.555], [6.077, 6.374, 8.163], [7.47, 6.648, 5.335], [9.832, 6.135, 9.574], [10.407, 1.075, 9.836], [3.808, 7.034, 6.319], [5.302, 3.176, 10.832], [6.431, 4.079, 11.588], [5.039, 7.69, 5.49], [6.234, 8.601, 14.058], [0.818, 6.943, 11.566], [7.225, 7.832, 17.948], [5.974, 1.757, 10.334], [3.353, 4.258, 12.791], [6.71, 7.757, 7.596], [0.316, 5.029, 7.501], [6.009, 0.291, 9.607], [10.543, 0.422, 12.608], [4.504, 6.445, 7.693], [2.979, 3.756, 7.396], [3.331, 0.437, 14.422], [4.416, 10.142, 9.946], [9.907, 4.724, 11.818], [4.164, 3.02, 8.22], [9.877, 6.284, 11.198], [6.017, 2.43, 13.595], [4.05, 3.232, 5.072], [1.95, 6.113, 9.333], [5.555, 2.891, 5.657], [6.681, 9.156, 18.714], [9.461, 0.794, 8.503], [3.743, 1.508, 8.629], [9.966, 0.881, 6.974], [8.766, 7.253, 11.746], [0.534, 10.145, 6.661], [2.902, 4.169, 5.805], [2.411, 9.718, 8.4], [6.092, 6.415, 9.74], [6.595, 4.036, 5.145], [2.534, 3.37, 13.876], [0.008, 2.388, 6.697], [8.38, 2.67, 12.441], [6.176, 7.701, 12.709], [3.349, 7.51, 11.162], [1.488, 10.192, 12.895], [0.559, 6.25, 8.512], [9.084, 4.483, 5.743], [7.051, 3.448, 12.95], [1.488, 8.949, 7.315], [4.626, 3.843, 9.523], [8.576, 0.774, 6.163], [6.12, 1.372, 5.482], [6.996, 5.216, 7.444], [7.029, 0.372, 6.418], [2.221, 6.432, 10.926], [2.605, 8.134, 6.429], [6.599, 0.377, 8.042], [6.583, 7.89, 5.972], [1.786, 2.082, 18.221], [2.786, 9.132, 19.778], [6.436, 5.728, 23.428], [1.517, 0.48, 21.622], [4.727, 3.866, 19.379], [2.628, 9.227, 21.904], [8.531, 0.757, 17.598], [9.294, 3.978, 21.424], [0.598, 0.478, 17.885], [1.825, 5.543, 17.883], [9.847, 8.695, 17.26], [9.343, 3.838, 19.366], [3.994, 2.23, 23.392], [1.404, 9.113, 18.129], [0.041, 0.477, 23.009], [4.047, 0.481, 21.428], [9.242, 2.23, 23.383], [2.631, 2.23, 21.913], [7.878, 5.727, 21.9], [9.241, 5.733, 23.379], [6.437, 9.223, 23.428], [3.061, 2.177, 19.819], [1.185, 2.228, 23.436], [5.292, 0.474, 23.013], [4.044, 3.977, 21.429], [0.649, 7.025, 18.582], [2.038, 2.698, 16.392], [6.763, 3.975, 21.621], [3.968, 7.377, 19.362], [5.291, 7.475, 23.006], [0.057, 9.257, 19.677], [5.292, 3.976, 23.014], [7.88, 2.227, 21.906], [8.518, 5.746, 19.489], [5.39, 5.919, 19.237], [1.514, 3.978, 21.623], [5.369, 8.889, 19.636], [5.064, 8.584, 15.134], [9.291, 7.477, 21.417], [6.764, 0.476, 21.619], [3.392, 4.056, 17.982], [4.11, 5.27, 13.819], [6.79, 1.88, 17.354], [0.039, 3.978, 23.012], [5.391, 0.892, 14.617], [2.628, 5.73, 21.906], [1.184, 5.73, 23.43], [9.296, 0.482, 21.421], [3.002, 7.602, 17.588], [4.042, 7.475, 21.422], [6.436, 2.224, 23.432], [4.326, 0.361, 19.303], [5.475, 2.016, 19.132], [0.201, 2.249, 19.616], [9.571, 0.576, 19.27], [8.153, 2.266, 19.731], [5.065, 5.806, 16.35], [2.786, 5.79, 19.799], [7.004, 0.562, 15.667], [0.039, 7.477, 23.004], [7.983, 9.41, 19.694], [1.511, 7.478, 21.612], [3.994, 9.226, 23.379], [7.878, 9.226, 21.898], [6.578, 5.841, 17.52], [9.361, 10.366, 13.518], [6.762, 7.477, 21.611], [1.186, 9.224, 23.428], [9.344, 7.706, 18.994], [9.243, 9.228, 23.374], [3.992, 5.73, 23.384], [9.876, 4.314, 14.849], [2.072, 8.809, 15.0], [0.395, 4.196, 18.127], [0.814, 2.768, 14.784], [3.567, 7.075, 15.27], [8.19, 5.531, 16.286], [8.072, 9.124, 12.19], [6.191, 10.092, 13.281], [2.221, 5.538, 15.982], [3.794, 3.93, 15.736], [1.998, 10.21, 14.427], [5.119, 2.241, 16.195], [2.495, 5.01, 11.663], [7.492, 4.521, 14.119], [5.312, 7.965, 10.829], [3.015, 0.344, 17.877], [0.265, 2.086, 12.644], [8.454, 4.34, 15.36], [8.874, 9.956, 15.725], [8.155, 3.035, 16.103], [6.03, 10.436, 17.991], [6.535, 3.936, 18.103], [4.111, 3.076, 11.919]]}, "run_times": ["melt and quench of 2 cells with the learned potential PET-MAD, 64 runs (166 atoms): 4,031 to 7,036 s each on 4 vCPUs (AMD EPYC).", "r²SCAN relaxation, 126 runs (166 atoms): 109 to 1,159 s each on 16 vCPUs (AMD EPYC, Intel Xeon).", "HSE06 single point, 4 runs (166 atoms): 487 to 1,197 s each on 16 vCPUs (AMD EPYC, Intel Xeon)."]}